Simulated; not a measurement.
{"formula": "ZrRuGe", "space_group": "Ima2", "property": "relaxed structure and formation energy", "method": {"name": "r²SCAN", "program": "dft", "known_error": "On alloys and other crystals with few anions or none in our tests, it missed measured formation enthalpies by 0.05 eV per atom and volumes by 1.5% on average. Its competing phases and elements may have used one too. Put on one zero, their energies agreed within 0.13 meV per atom in nine of ten, but about one magnetic run in fifty ended in another state."}, "notes": ["A learned potential took the relaxation's first steps, and DFT finished it. No distortion of lower symmetry was looked for, except any that an order of spins or orbitals brings, so the crystal may be unstable against one.", "The hull is built from a list of measured and predicted phases of these elements, in the same method. Most of those were relaxed by a learned potential and then loosely by DFT, which in a few left the potential's cell as it was.", "In our tests the cohesive energies of 22 transition metals missed by 0.4 eV per atom on average, and a compound carries its elements' errors in proportion.", "The states at the Fermi level are averaged over about 0.1 eV.", "A label such as Zr1 counts that element's sites, in the structure's order.", "The formation energy is relative to ω-Zr (lower in r²SCAN than its usual form), hcp Ru and diamond Ge."], "structure": {"cell": {"a": 7.506, "b": 11.668, "c": 6.779}, "sites": [["Zr", "4b", 0.25, 0.0017, 0], ["Zr", "4b", 0.25, 0.2216, 0.3542], ["Zr", "4b", 0.25, 0.6961, 0.8832], ["Ru", "4a", 0, 0, 0.3378], ["Ru", "8c", 0.0299, 0.6231, 0.2052], ["Ge", "4b", 0.25, 0.0273, 0.5893], ["Ge", "8c", 0.0056, 0.6674, 0.5803]], "relaxed_in": "r²SCAN", "before_relaxation": {"source": "a calculated one from the Materials Project", "space_group": "Ima2", "cell": {"a": 7.506, "b": 11.673, "c": 6.782}, "sites": [["Zr", "4b", 0.25, 0.0018, 0], ["Zr", "4b", 0.25, 0.2222, 0.3533], ["Zr", "4b", 0.25, 0.696, 0.8827], ["Ru", "4a", 0, 0, 0.3377], ["Ru", "8c", 0.0305, 0.6231, 0.2053], ["Ge", "4b", 0.25, 0.028, 0.5898], ["Ge", "8c", 0.0059, 0.6675, 0.5801]]}}, "values": {"formation_energy_eV_per_atom": -0.855, "energy_above_hull_meV_per_atom": 0, "cohesive_energy_eV_per_atom": 6.14, "band_gap_eV": 0.0, "states_at_fermi_level_per_eV_per_atom": 0.34, "unenhanced_sommerfeld_coefficient_mJ_per_K2_per_mol_of_atoms": 0.81, "density_g_per_cm3": 8.89, "volume_Å3_per_atom": 16.49, "magnetic_order": "none", "dimensions_of_bonding": 3, "is_polar": true, "nearest_neighbours_Å": {"Ru–Ge": 2.51, "Zr–Ge": 2.74}, "neighbours": {"Zr1": "5 Ge (2 at 2.75, 2 at 2.78 and 1 at 2.80 Å), 6 Ru (2 at 2.96, 2 at 2.97 and 2 at 3.23 Å) and 3 Zr (1 at 3.38, 1 at 3.47 and 1 at 3.51 Å)", "Zr2": "5 Ge (2 at 2.74, 1 at 2.77 and 2 at 2.78 Å), 6 Ru (2 at 2.95, 2 at 3.20 and 2 at 3.38 Å) and 4 Zr (1 at 3.38, 2 at 3.45 and 1 at 3.51 Å) [1 more Ge at 3.44 Å]", "Zr3": "5 Ge (4 at 2.77 and 1 at 2.96 Å), 6 Ru (2 at 2.87, 2 at 2.94 and 2 at 2.98 Å) and 4 Zr (1 at 3.47, 2 at 3.61 and 1 at 3.65 Å)", "Ru1": "4 Ge (2 at 2.56 and 2 at 2.62 Å), 2 Ru at 2.88 Å and 6 Zr (2 at 2.96, 2 at 2.98 and 2 at 3.20 Å)", "Ru2": "4 Ge at 2.51 to 2.60 Å, 6 Zr at 2.87 to 3.38 Å and 2 Ru at 2.88 and 2.91 Å [1 more Ru at 3.30 Å]", "Ge1": "6 Ru (2 at 2.51, 2 at 2.53 and 2 at 2.56 Å) and 3 Zr (1 at 2.77, 1 at 2.80 and 1 at 2.96 Å)", "Ge2": "3 Ru (1 at 2.59, 1 at 2.60 and 1 at 2.62 Å) and 6 Zr at 2.74 to 2.78 Å"}, "shortest_distances_of_other_pairs_Å": {"Ge–Ge": 3.67}, "lowest_mixture_of_other_formulas": [{"formula": "Ru2ZrGe", "space_group": "Fm-3m", "share_of_atoms": 0.444, "formation_energy_eV_per_atom": -0.662, "structure_is_from": "the Materials Project"}, {"formula": "Zr5Ge4", "space_group": "P4_12_12", "share_of_atoms": 0.286, "formation_energy_eV_per_atom": -0.921, "structure_is_from": "the Materials Project"}, {"formula": "Zr4Ru7Ge6", "space_group": "Im-3m", "share_of_atoms": 0.27, "formation_energy_eV_per_atom": -0.684, "structure_is_from": "Alexandria"}], "energy_above_that_mixture_meV_per_atom": -113}, "notes_on_the_results": {"notes": ["Another structure of this formula, one built by analogy with a form of ZrOsGe, in space group P-62m, lies 17 meV per atom above the crystal.", "The relaxed crystal is itself among the listed phases, one from the Materials Project, and the Materials Project or the COD lists a sample in its space group.", "No lower state came from starting with parallel or opposed spins."]}, "run_times": {"relaxation_and_ground_state": ["r²SCAN single point, 2 runs (18 atoms): 29 s (128 k-points, light settings) and 40 s (32 k-points, spin-polarised) on 4 vCPUs.", "r²SCAN single point, 9 runs: from 15 s (18 atoms, 128 k-points, spin-polarised, light settings) to 64 s (36 atoms, 64 k-points, spin-polarised, light settings) on 16 vCPUs (AMD EPYC), summing to 4.7 min.", "r²SCAN relaxation (18 atoms, 144 k-points, 6 steps): 33 s on 16 vCPUs (AMD EPYC).", "r²SCAN single point with band energies (18 atoms, 144 k-points, bands at 141 k-points): 37 s on 16 vCPUs (AMD EPYC).", "Together these used 99 vCPU-minutes."]}}